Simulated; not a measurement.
{"formula": "BaAg3Au2", "space_group": "P6/mmm", "property": "plasma frequency and Fermi velocity", "method": {"name": "r²SCAN", "program": "The DFT code and BoltzTraP2 26.3.1", "known_error": "In our tests on 28 metals, its plasma frequencies missed the measured ones by 13% in the median and were mostly too high, most of all in the magnets Fe and FeSn, at 1.7 and 2.6 times the measured."}, "notes": ["BoltzTraP2 interpolated the bands from 2016 irreducible k-points. The sums over the Fermi surface are at 300 K, without spin–orbit coupling. The plasma frequency is Drude's, unscreened. All electrons are taken to have one mean free path λ, which isn't calculated. Correlations that make electrons heavier are left out."], "values": {"plasma_frequency_eV": 5.52, "rms_fermi_velocity_1e5_m_per_s": 6.84, "resistivity_times_mean_free_path_1e-16_ohm_m2": 14.2, "lowest_plasma_frequency_eV": 4.0, "highest_plasma_frequency_eV": 7.72, "resistivity_times_mean_free_path_along_best_axis_1e-16_ohm_m2": 8.55, "resistivity_times_mean_free_path_along_worst_axis_1e-16_ohm_m2": 21.2}, "structure": {"cell": {"a": 5.822, "c": 4.598}, "sites": [["Ba", "1a", 0, 0, 0], ["Ag", "3g", 0.5, 0, 0.5], ["Au", "2c", "1/3", "2/3", 0]], "relaxed_in": "r²SCAN", "starting_structure": "a calculated one from the Open Quantum Materials Database"}, "ground_state": {"method": "r²SCAN", "program": "dft", "energy_above_hull_meV_per_atom": 55, "magnetic_order": "none"}, "notes_on_the_results": {"notes": ["The plasma frequency is 4.00 eV in the ab plane and 7.72 along c, with a root mean square of 5.52. On their own k-mesh, these sums have 0.56 states per eV and atom at the Fermi level.", "The resistivity times λ is 21.2 × 10⁻¹⁶ Ω m² in the ab plane and 8.55 along c, with a harmonic mean of 14.2."]}, "run_times": {"this_property": ["r²SCAN single point with band energies, 2 runs (6 atoms, 441 k-points): 12 s (bands at 128 k-points) and 16 s (bands at 60 k-points) on 4 vCPUs.", "r²SCAN single point with band energies, 8 runs (6 atoms, 441 k-points): from 9 s (bands at 330 k-points) to 14 s (bands at 1,008 k-points) on 16 vCPUs (AMD EPYC), summing to 99 s.", "BoltzTraP2, band interpolation and Boltzmann transport, 5 runs (6 atoms, 3 bands): from 8 s (330 irreducible k-points) to 42 s (2,016 irreducible k-points) on 4 vCPUs (AMD EPYC), summing to 78 s.", "Together these used 33 vCPU-minutes."]}}